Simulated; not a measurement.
{"series": "Ru adatoms on bare faces of compounds and semiconductors", "what_changes": "the substrate", "about": "These values are gathered from the members' own records, and the series may have further members that aren't given here. A pair of members is compared in the methods that have both. The methods disagree on it if two put it in opposite orders, each by more than any stated margin, and it's otherwise too close to tell if one is within that margin. Signs are counted likewise. A percentage is null where the mean size is within the margin. Agreement between methods doesn't show that they're right.", "quantities": [{"quantity": "barrier for hopping, in the easiest direction, in eV", "methods_and_checks": ["Plane-wave PAW in the DFT code. Sites and paths were searched on a learned potential that was corrected to each member's first method, and were converged in every semilocal one, while any hybrid's values are single points. A barrier for hopping is the highest saddle on the lowest route that was found from the adatom's lowest site to a copy of it, less that site's energy. On flat faces, mostly of metals, r²SCAN+rVV10's barriers have a median error of 26% against 87 measurements, which misses our mark of 20%. Only 9 of them weren't on metals."], "members": [{"member": "bare AlN(10-10)", "note": "Its own record lists a doubt.", "rev-vdW-DF2": 0.65}, {"member": "bare CoSi₂(111), ending in a Si–Co–Si trilayer", "note": "Its own record lists a doubt.", "r²SCAN+rVV10": 2.267, "rev-vdW-DF2": 2.302, "RPBE": 2.117}, {"member": "bare GaN(10-10)", "note": "Its own record lists a doubt, and the adatom is only metastable on the surface. A rearranged structure has an adsorption energy of -3.09 eV in r²SCAN+rVV10.", "r²SCAN+rVV10": 0.178, "rev-vdW-DF2": 0.273, "PBEsol": 0.425, "HSE06": 0.087}, {"member": "bare MgO(100)", "note": "Its own record lists a doubt.", "r²SCAN+rVV10": 0.307, "rev-vdW-DF2": 0.563, "PBEsol": 0.568, "HSE06": 0.257}, {"member": "bare NiAl(110)", "r²SCAN+rVV10": 0.632, "rev-vdW-DF2": 0.581, "RPBE": 0.507}, {"member": "bare NiSi(010), in the setting Pnma, whose b is the shortest axis", "note": "Its own record lists a doubt.", "r²SCAN+rVV10": 1.889, "rev-vdW-DF2": 1.893, "RPBE": 1.765}, {"member": "bare RuAl(110)", "note": "Its own record lists a doubt.", "rev-vdW-DF2": 0.831, "r²SCAN+rVV10": 0.749, "RPBE": 0.713}, {"member": "bare TaC(100)", "r²SCAN+rVV10": 0.16, "rev-vdW-DF2": 0.191, "RPBE": 0.248}, {"member": "bare TiC(100)", "r²SCAN+rVV10": 0.452, "rev-vdW-DF2": 0.465, "RPBE": 0.465}, {"member": "bare TiN(100)", "note": "Its own record lists a doubt.", "r²SCAN+rVV10": 0.377, "rev-vdW-DF2": 0.317, "RPBE": 0.391}, {"member": "bare TiN(111), ending in Ti", "note": "Its own record lists a doubt.", "rev-vdW-DF2": 0.246, "r²SCAN+rVV10": 0.306, "RPBE": 0.243}, {"member": "bare WC(0001), ending in W", "r²SCAN+rVV10": 0.58, "rev-vdW-DF2": 0.673, "RPBE": 0.642}, {"member": "bare ZrN(100)", "note": "Its own record lists a doubt.", "r²SCAN+rVV10": 1.114, "rev-vdW-DF2": 1.19, "RPBE": 1.195}, {"member": "bare anatase TiO₂(101)", "note": "Its own record lists a doubt.", "rev-vdW-DF2": 1.417, "PBEsol": 1.735}, {"member": "bare rutile TiO₂(110)", "note": "Its own record lists a doubt, and the adatom is only metastable on the surface. A rearranged structure has an adsorption energy of -2.89 eV in r²SCAN+rVV10.", "r²SCAN+rVV10": 0.263, "rev-vdW-DF2": 0.287, "PBEsol": 0.353, "HSE06": 0.169}, {"member": "bare α-Al₂O₃(0001)", "note": "Its own record lists a doubt.", "r²SCAN+rVV10": 0.406, "rev-vdW-DF2": 0.455, "PBEsol": 0.513, "HSE06": 0.27}, {"member": "bare β-Mo₂N(001)", "note": "Its own record lists a doubt.", "rev-vdW-DF2": 0.856, "r²SCAN+rVV10": 0.848, "RPBE": 0.831}, {"member": "bare β-Si₃N₄(0001)", "note": "Its own record lists a doubt.", "r²SCAN+rVV10": 2.339, "rev-vdW-DF2": 2.181, "PBEsol": 2.361, "HSE06": 2.345}, {"member": "bare θ-TaN(0001), ending in Ta", "note": "Its own record lists a doubt.", "rev-vdW-DF2": 0.423, "r²SCAN+rVV10": 0.378, "RPBE": 0.394}], "agreement": {"margin": 0.02, "all methods": {"on_each_member's_sign": {"agree": 18, "disagree": 0}, "on_each_pair's_order": {"agree": 126, "disagree": 9, "too_close_to_tell": 6}}, "r²SCAN+rVV10 against rev-vdW-DF2": {"on_each_member's_sign": {"agree": 17, "disagree": 0}, "on_each_pair's_order": {"agree": 122, "disagree": 8, "too_close_to_tell": 6}, "mean_difference": -0.0284, "mean_absolute_difference_as_percent_of_the_mean_size": 8.3, "mean_absolute_difference_in_changes_between_members_as_percent_of_their_mean_size": 13.3}, "RPBE against rev-vdW-DF2": {"on_each_member's_sign": {"agree": 12, "disagree": 0}, "on_each_pair's_order": {"agree": 64, "disagree": 0, "too_close_to_tell": 2}, "mean_difference": -0.0381, "mean_absolute_difference_as_percent_of_the_mean_size": 7.3, "mean_absolute_difference_in_changes_between_members_as_percent_of_their_mean_size": 12.3}, "PBEsol against rev-vdW-DF2": {"on_each_member's_sign": {"agree": 6, "disagree": 0}, "on_each_pair's_order": {"agree": 14, "disagree": 0, "too_close_to_tell": 1}, "mean_difference": 0.13, "mean_absolute_difference_as_percent_of_the_mean_size": 15.1, "mean_absolute_difference_in_changes_between_members_as_percent_of_their_mean_size": 15.5}, "HSE06 against rev-vdW-DF2": {"on_each_member's_sign": {"agree": 5, "disagree": 0}, "on_each_pair's_order": {"agree": 8, "disagree": 0, "too_close_to_tell": 2}, "mean_difference": -0.126, "mean_absolute_difference_as_percent_of_the_mean_size": 25.5, "mean_absolute_difference_in_changes_between_members_as_percent_of_their_mean_size": 24.6}}}, {"quantity": "barrier for hopping, in any other direction, in eV", "methods_and_checks": ["Plane-wave PAW in the DFT code. Sites and paths were searched on a learned potential that was corrected to each member's first method, and were converged in every semilocal one, while any hybrid's values are single points. A barrier for hopping is the highest saddle on the lowest route that was found from the adatom's lowest site to a copy of it, less that site's energy. On flat faces, mostly of metals, r²SCAN+rVV10's barriers have a median error of 26% against 87 measurements, which misses our mark of 20%. Only 9 of them weren't on metals."], "members": [{"member": "bare AlN(10-10)", "note": "Its own record lists a doubt.", "r²SCAN+rVV10": 1.085, "rev-vdW-DF2": 1.464, "PBEsol": 1.63, "HSE06": 1.058}, {"member": "bare GaN(10-10)", "note": "Its own record lists a doubt, and the adatom is only metastable on the surface. A rearranged structure has an adsorption energy of -3.09 eV in r²SCAN+rVV10.", "r²SCAN+rVV10": 1.035, "rev-vdW-DF2": 1.302, "PBEsol": 1.406, "HSE06": 1.033}, {"member": "bare NiSi(010), in the setting Pnma, whose b is the shortest axis", "note": "Its own record lists a doubt.", "r²SCAN+rVV10": 3.311, "rev-vdW-DF2": 3.364, "RPBE": 3.163}, {"member": "bare RuO₂(110)", "note": "Its own record lists a doubt, and the adatom is only metastable on the surface. A rearranged structure has an adsorption energy of -5.49 eV in rev-vdW-DF2.", "rev-vdW-DF2": 1.929, "RPBE": 2.004}, {"member": "bare anatase TiO₂(101)", "note": "Its own record lists a doubt.", "rev-vdW-DF2": 1.865, "PBEsol": 2.29}], "agreement": {"margin": 0.02, "all methods": {"on_each_member's_sign": {"agree": 5, "disagree": 0}, "on_each_pair's_order": {"agree": 6, "disagree": 0}}, "r²SCAN+rVV10 against rev-vdW-DF2": {"on_each_member's_sign": {"agree": 3, "disagree": 0}, "on_each_pair's_order": {"agree": 3, "disagree": 0}, "mean_difference": -0.233, "mean_absolute_difference_as_percent_of_the_mean_size": 11.4, "mean_absolute_difference_in_changes_between_members_as_percent_of_their_mean_size": 15.8}, "PBEsol against rev-vdW-DF2": {"on_each_member's_sign": {"agree": 3, "disagree": 0}, "on_each_pair's_order": {"agree": 3, "disagree": 0}, "mean_difference": 0.232, "mean_absolute_difference_as_percent_of_the_mean_size": 15.0, "mean_absolute_difference_in_changes_between_members_as_percent_of_their_mean_size": 57.0}, "HSE06 against rev-vdW-DF2": {"on_each_member's_sign": {"agree": 2, "disagree": 0}, "on_each_pair's_order": {"agree": 1, "disagree": 0}, "mean_difference": -0.338, "mean_absolute_difference_as_percent_of_the_mean_size": 24.4, "mean_absolute_difference_in_changes_between_members_as_percent_of_their_mean_size": 84.6}, "RPBE against rev-vdW-DF2": {"on_each_member's_sign": {"agree": 2, "disagree": 0}, "on_each_pair's_order": {"agree": 1, "disagree": 0}, "mean_difference": -0.063, "mean_absolute_difference_as_percent_of_the_mean_size": 5.2, "mean_absolute_difference_in_changes_between_members_as_percent_of_their_mean_size": 19.2}}}, {"quantity": "adsorption energy, in eV", "methods_and_checks": ["Plane-wave PAW in the DFT code. Sites and paths were searched on a learned potential that was corrected to each member's first method, and were converged in every semilocal one, while any hybrid's values are single points. An adsorption energy is from the clean slab and the free atom, and is negative where the atom binds. Against 26 measured adsorption energies of metal atoms, nearly all on metals, r²SCAN+rVV10's median error is 26% (0.53 eV; always guessing the measured median gives 15%), and it binds too strongly in 21. That misses our mark of 10%."], "members": [{"member": "bare AlN(10-10)", "note": "Its own record lists a doubt.", "r²SCAN+rVV10": -3.031, "rev-vdW-DF2": -3.567, "PBEsol": -3.997, "HSE06+D3(BJ)": -2.959}, {"member": "bare C54-TiSi₂(001)", "note": "Its own record lists a doubt, and the adatom is only metastable on the surface. A rearranged structure has an adsorption energy of -8.04 eV in r²SCAN+rVV10.", "r²SCAN+rVV10": -6.265, "rev-vdW-DF2": -6.751, "RPBE": -5.786}, {"member": "bare CoSi₂(111), ending in a Si–Co–Si trilayer", "note": "Its own record lists a doubt.", "r²SCAN+rVV10": -6.938, "rev-vdW-DF2": -7.139, "RPBE": -6.158}, {"member": "bare GaAs(110)", "note": "Its own record lists a doubt, and the adatom is only metastable on the surface.", "r²SCAN+rVV10": -4.235, "rev-vdW-DF2": -4.699, "PBEsol": -5.551, "HSE06+D3(BJ)": -3.91}, {"member": "bare GaN(10-10)", "note": "Its own record lists a doubt, and the adatom is only metastable on the surface. A rearranged structure has an adsorption energy of -3.09 eV in r²SCAN+rVV10.", "r²SCAN+rVV10": -2.984, "rev-vdW-DF2": -3.31, "PBEsol": -3.66, "HSE06+D3(BJ)": -2.758}, {"member": "bare Ge(100), with buckled dimers (p(2×2))", "note": "Its own record lists a doubt, and the adatom is only metastable on the surface. A rearranged structure has an adsorption energy of -6.34 eV in r²SCAN+rVV10.", "r²SCAN+rVV10": -5.183, "rev-vdW-DF2": -5.866, "PBEsol": -6.513, "HSE06+D3(BJ)": -4.357}, {"member": "bare InAs(110)", "note": "Its own record lists a doubt, and the adatom is only metastable on the surface. A rearranged structure has an adsorption energy of -4.09 eV in r²SCAN+rVV10.", "r²SCAN+rVV10": -3.074, "rev-vdW-DF2": -3.673, "PBEsol": -4.008, "HSE06+D3(BJ)": -2.746}, {"member": "bare InP(110)", "note": "Its own record lists a doubt, and the adatom is only metastable on the surface. A rearranged structure has an adsorption energy of -4.90 eV in r²SCAN+rVV10.", "r²SCAN+rVV10": -3.97, "rev-vdW-DF2": -4.523, "PBEsol": -5.102, "HSE06+D3(BJ)": -3.459}, {"member": "bare MgO(100)", "note": "Its own record lists a doubt.", "r²SCAN+rVV10": -1.332, "rev-vdW-DF2": -1.437, "PBEsol": -1.678, "HSE06+D3(BJ)": -1.296}, {"member": "bare NiAl(110)", "r²SCAN+rVV10": -4.544, "rev-vdW-DF2": -4.798, "RPBE": -3.9}, {"member": "bare NiSi(010), in the setting Pnma, whose b is the shortest axis", "note": "Its own record lists a doubt.", "r²SCAN+rVV10": -7.02, "rev-vdW-DF2": -7.331, "RPBE": -6.337}, {"member": "bare RuAl(110)", "note": "Its own record lists a doubt.", "rev-vdW-DF2": -5.593, "r²SCAN+rVV10": -5.092, "RPBE": -4.558}, {"member": "bare RuO₂(110)", "note": "Its own record lists a doubt, and the adatom is only metastable on the surface. A rearranged structure has an adsorption energy of -5.49 eV in rev-vdW-DF2.", "rev-vdW-DF2": -5.296, "r²SCAN+rVV10": -4.331, "RPBE": -4.277}, {"member": "bare Si(100), with buckled dimers (p(2×2))", "note": "Its own record lists a doubt, and the adatom is only metastable on the surface. A rearranged structure has an adsorption energy of -7.49 eV in r²SCAN+rVV10.", "r²SCAN+rVV10": -5.578, "rev-vdW-DF2": -6.045, "PBEsol": -6.898, "HSE06+D3(BJ)": -4.668}, {"member": "bare TaC(100)", "r²SCAN+rVV10": -4.565, "rev-vdW-DF2": -5.193, "RPBE": -4.196}, {"member": "bare TiC(100)", "r²SCAN+rVV10": -4.234, "rev-vdW-DF2": -4.746, "RPBE": -3.734}, {"member": "bare TiN(100)", "note": "Its own record lists a doubt.", "r²SCAN+rVV10": -3.645, "rev-vdW-DF2": -4.226, "RPBE": -3.147}, {"member": "bare TiN(111), ending in Ti", "note": "Its own record lists a doubt.", "rev-vdW-DF2": -7.025, "r²SCAN+rVV10": -6.332, "RPBE": -5.989}, {"member": "bare WC(0001), ending in W", "r²SCAN+rVV10": -5.971, "rev-vdW-DF2": -6.595, "RPBE": -5.541}, {"member": "bare ZrN(100)", "note": "Its own record lists a doubt.", "r²SCAN+rVV10": -4.492, "rev-vdW-DF2": -4.991, "RPBE": -3.973}, {"member": "bare anatase TiO₂(101)", "note": "Its own record lists a doubt.", "r²SCAN+rVV10": -3.1, "rev-vdW-DF2": -3.745, "PBEsol": -4.466, "HSE06+D3(BJ)": -2.511}, {"member": "bare cubic TaN(100), distorted", "note": "Its own record lists a doubt, and the adatom is only metastable on the surface. A rearranged structure has an adsorption energy of -5.82 eV in rev-vdW-DF2.", "rev-vdW-DF2": -5.02, "r²SCAN+rVV10": -4.491}, {"member": "bare monoclinic HfO₂(-111)", "note": "Its own record lists a doubt, and the adatom is only metastable on the surface. A rearranged structure has an adsorption energy of -3.31 eV in r²SCAN+rVV10.", "r²SCAN+rVV10": -2.915, "rev-vdW-DF2": -3.086, "PBEsol": -3.633, "HSE06+D3(BJ)": -2.64}, {"member": "bare rutile TiO₂(110)", "note": "Its own record lists a doubt, and the adatom is only metastable on the surface. A rearranged structure has an adsorption energy of -2.89 eV in r²SCAN+rVV10.", "r²SCAN+rVV10": -2.569, "rev-vdW-DF2": -3.085, "PBEsol": -3.524, "HSE06+D3(BJ)": -2.291}, {"member": "bare tetragonal W₂N(001), of the β-Mo₂N type", "note": "Its own record lists a doubt, and the adatom is only metastable on the surface. A rearranged structure has an adsorption energy of -6.76 eV in rev-vdW-DF2.", "rev-vdW-DF2": -6.153, "r²SCAN+rVV10": -5.659, "RPBE": -5.115}, {"member": "bare wurtzite ZnO(10-10)", "note": "Its own record lists a doubt, and the adatom is only metastable on the surface. A rearranged structure has an adsorption energy of -2.88 eV in r²SCAN+rVV10.", "r²SCAN+rVV10": -2.349, "rev-vdW-DF2": -2.474, "PBEsol": -2.575, "HSE06+D3(BJ)": -1.967}, {"member": "bare α-Al₂O₃(0001)", "note": "Its own record lists a doubt.", "r²SCAN+rVV10": -1.844, "rev-vdW-DF2": -2.04, "PBEsol": -2.204, "HSE06+D3(BJ)": -1.633}, {"member": "bare β-Mo₂N(001)", "note": "Its own record lists a doubt.", "rev-vdW-DF2": -5.619, "r²SCAN+rVV10": -5.027, "RPBE": -4.504}, {"member": "bare β-Si₃N₄(0001)", "note": "Its own record lists a doubt.", "r²SCAN+rVV10": -5.319, "rev-vdW-DF2": -5.574, "PBEsol": -6.132, "HSE06+D3(BJ)": -5.102}, {"member": "bare θ-TaN(0001), ending in Ta", "note": "Its own record lists a doubt.", "rev-vdW-DF2": -7.454, "r²SCAN+rVV10": -6.984, "RPBE": -6.527}], "agreement": {"margin": 0.02, "all methods": {"on_each_member's_sign": {"agree": 30, "disagree": 0}, "on_each_pair's_order": {"agree": 414, "disagree": 16, "too_close_to_tell": 5}}, "rev-vdW-DF2 against r²SCAN+rVV10": {"on_each_member's_sign": {"agree": 30, "disagree": 0}, "on_each_pair's_order": {"agree": 421, "disagree": 10, "too_close_to_tell": 4}, "mean_difference": -0.466, "mean_absolute_difference_as_percent_of_the_mean_size": 10.5, "mean_absolute_difference_in_changes_between_members_as_percent_of_their_mean_size": 12.2}, "RPBE against r²SCAN+rVV10": {"on_each_member's_sign": {"agree": 15, "disagree": 0}, "on_each_pair's_order": {"agree": 100, "disagree": 5}, "mean_difference": 0.49, "mean_absolute_difference_as_percent_of_the_mean_size": 9.1, "mean_absolute_difference_in_changes_between_members_as_percent_of_their_mean_size": 13.4}, "PBEsol against r²SCAN+rVV10": {"on_each_member's_sign": {"agree": 14, "disagree": 0}, "on_each_pair's_order": {"agree": 89, "disagree": 1, "too_close_to_tell": 1}, "mean_difference": -0.89, "mean_absolute_difference_as_percent_of_the_mean_size": 26.2, "mean_absolute_difference_in_changes_between_members_as_percent_of_their_mean_size": 30.3}, "HSE06+D3(BJ) against r²SCAN+rVV10": {"on_each_member's_sign": {"agree": 14, "disagree": 0}, "on_each_pair's_order": {"agree": 84, "disagree": 6, "too_close_to_tell": 1}, "mean_difference": 0.37, "mean_absolute_difference_as_percent_of_the_mean_size": 10.9, "mean_absolute_difference_in_changes_between_members_as_percent_of_their_mean_size": 19.2}}}]}